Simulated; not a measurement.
{"formula": "CaMg", "space_group": "Pm-3m", "property": "Bader charges", "method": {"name": "r²SCAN, with Bader's analysis of the density", "program": "our DFT code", "known_error": "In our tests on over 100 crystals, our DFT code's and VASP's mean charges of an element differed by 0.01 e in the median, and by about 0.3 e at most, in perchlorates, where our DFT code's match a calculation with all the electrons."}, "notes": ["A Bader charge is not an oxidation state: in a salt it's usually smaller, and in an alloy it also counts how the atoms share the space.", "Our own script averages the atoms' charges, and gives any maximum of the density on a bond between two like atoms of a non-metal or metalloid to those atoms.", "Electrons between the atoms, as in an electride, count as an atom's unless the density has a maximum there."], "values": {"mean_charges_e": {"Ca": 1.2, "Mg": -1.2}, "mean_basin_volumes_Å3": {"Ca": 18.4, "Mg": 44.3}}, "structure": {"cell": {"a": 3.972}, "sites": [["Ca", "1a", 0, 0, 0], ["Mg", "1b", 0.5, 0.5, 0.5]], "relaxed_in": "r²SCAN", "starting_structure": "a calculated one from the Materials Project"}, "ground_state": {"method": "r²SCAN", "program": "our DFT code", "energy_above_hull_meV_per_atom": 18, "magnetic_order": "none"}, "run_times": {"this_property": ["Our DFT code, r²SCAN single point with Bader charges (2 atoms, 3,456 k-points): 4 s on 4 vCPUs (AMD EPYC)."]}}